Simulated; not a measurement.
{"formula": "Cs2TlCoF6", "space_group": "Immm", "property": "band gap", "method": {"name": "HSE06, without phonons or spin–orbit coupling, but for the values that name the coupling", "program": "dft", "known_error": "In our tests on 44 magnetic insulators of 3d metals, HSE06 missed the measured gap, mostly an edge of absorption, by 0.7 eV on average, and was usually too wide."}, "notes": ["Whether the gap is direct is judged in the zone of the magnetic cell, which is twice as large as the crystal's primitive cell and folds its bands.", "Excitations within a partly filled d shell can absorb light far below this gap.", "That is with the moments along c, and is only an estimate, since a magnet's band edges may be other states in the two methods.", "The remaining notes are on the crystal's structure and ground state.", "r²SCAN+U can choose the wrong magnetic order, or give one to a crystal that really has none.", "With a U, an order of the d orbitals can distort a crystal far more than it really does."], "structure": {"cell": {"a": 6.451, "b": 6.485, "c": 9.201}, "sites": [["Cs", "4i", 0, 0, 0.2504], ["Tl", "2b", 0, 0.5, 0.5], ["Co", "2d", 0.5, 0, 0.5], ["F", "4j", 0.5, 0, 0.2877], ["F", "8n", 0.2066, 0.2878, 0]], "relaxed_in": "r²SCAN+U (U = 2.3 eV on Co)", "starting_structure": "a calculated one from the Materials Project"}, "values": {"band_gap_eV": 2.65, "gap_type": "indirect, but nearly direct", "least_direct_gap_eV": 2.67, "band_gap_with_spin_orbit_eV": 2.64, "sizes_of_the_largest_moments_within_atomic_spheres_μB": {"Co": 3.2, "F": 0.1}}, "ground_state": {"method": "r²SCAN+U", "program": "dft", "energy_above_hull_meV_per_atom": 21, "band_gap_eV": 1.52, "band_gap_with_spin_orbit_eV": 1.5, "magnetic_order": "antiferromagnetic"}, "notes_on_the_results": {"notes": ["The gap with spin–orbit coupling is HSE06's, less the 0.01 eV that the coupling takes from the gap in r²SCAN+U on this structure.", "The remaining notes are on the crystal's structure and ground state.", "The crystal's structure is within 0.1 Å of space group Fm-3m.", "The crystal's relaxation began in space group Fm-3m with 10 atoms in the primitive cell, and didn't keep that symmetry."]}, "run_times": {"this_property": ["HSE06 single point with band energies (20 atoms, 24 k-points, bands at 4 k-points, spin-polarised): 66 s on 16 vCPUs (Intel Xeon)."]}}